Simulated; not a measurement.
{"formula": "SrPd2SnSb", "space_group": "P4/nmm", "property": "Mössbauer parameters", "of": {"nucleus": "121Sb"}, "method": {"name": "r²SCAN", "program": "dft", "known_error": "In our tests its isomer shifts missed 16 measured ones by 0.5 mm/s on average, and its quadrupole couplings missed 83 measured ones of various elements, three of them Sb's, by 10% in the median."}, "notes": ["The parameters are for atoms at rest. Velocities are for the γ ray of 37.13 keV. The coupling is eQVzz, for the ground level's tabulated quadrupole moment Q of −543 mb (Stone, IAEA, INDC(NDS)-0833, 2021).", "The isomer shift is against InSb, from the density at the nucleus by a straight line that is fitted to the measured shifts of 16 sites. In our tests that line put InSb itself at +0.47 mm/s, and not at zero. How well it ranks similar crystals hasn't been tested.", "Spin–orbit coupling is left out, which can move the gradients at and beside Sn and Sb. In our tests it moved some heavy elements' by next to nothing, and Bi's in Bi₂Se₃ by over half."], "caution": "Some of these results are doubtful; see the notes after them.", "values": {"sites": {"Sb": {"isomer_shift_mm_per_s": 1.31, "quadrupole_coupling_mm_per_s": -1.88, "Vzz_1e21_V_per_m2": 4.3, "asymmetry": 0, "Vzz_axis": "along c (towards a neighbouring Pd)"}}}, "structure": {"origin_choice": 2, "cell": {"a": 4.594, "c": 10.96}, "sites": [["Sr", "2c", 0.25, 0.25, 0.2413], ["Pd", "2a", 0.75, 0.25, 0], ["Pd", "2c", 0.25, 0.25, 0.6309], ["Sn", "2b", 0.75, 0.25, 0.5], ["Sb", "2c", 0.25, 0.25, 0.8722]], "relaxed_in": "r²SCAN", "starting_structure": "a calculated one from the Open Quantum Materials Database"}, "ground_state": {"method": "r²SCAN", "program": "dft", "energy_above_hull_meV_per_atom": 0, "magnetic_order": "none"}, "notes_on_the_results": {"notes": ["At Sb, a coarser mesh of k-points changes the quadrupole coupling by 0.11 mm/s.", "By Löwdin's projections, Sb's valence shell holds 1.50 s and 3.55 p electrons, of which the p orbital along the axis of Vzz holds 1.14 electrons, and the two across it 1.21 each on average. These counts move charge from anions to cations, so they compare only between sites with like neighbours, and to about 0.03 electron. In our tests an imbalance of under 0.2 electron followed the gradient poorly. In a few test crystals an s electron was worth about −19 mm/s of shift, and a p electron +1."]}, "run_times": {"this_property": ["r²SCAN single point with electric field gradients (10 atoms, 1,620 k-points): 19 s on 16 vCPUs (AMD EPYC).", "r²SCAN single point with electric field gradients (10 atoms, 784 k-points): 29 s on 4 vCPUs (AMD EPYC).", "r²SCAN single point (10 atoms, 384 k-points): 31 s on 4 vCPUs (AMD EPYC).", "Together these used 9.1 vCPU-minutes."]}}